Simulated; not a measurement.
{"formula": "Mn2VSi", "space_group": "Fm-3m", "property": "plasma frequency and Fermi velocity", "method": {"name": "r²SCAN", "program": "The DFT code and BoltzTraP2 26.3.1", "known_error": "In our tests on 28 metals, its plasma frequencies missed the measured ones by 13% in the median and were mostly too high, most of all in the magnets Fe and FeSn, at 1.7 and 2.6 times the measured."}, "notes": ["BoltzTraP2 interpolated the bands from 165 irreducible k-points. The sums over the Fermi surface are at 300 K, without spin–orbit coupling. The plasma frequency is Drude's, unscreened. All electrons are taken to have one mean free path λ, which isn't calculated. Correlations that make electrons heavier are left out.", "These are the figures of the magnetic order that is given, and can change much with that order.", "The remaining notes are on the crystal's structure and ground state.", "r²SCAN can give a metal moments that are too large, or that the real one lacks, and can choose the wrong order."], "values": {"plasma_frequency_eV": 3.18, "rms_fermi_velocity_1e5_m_per_s": 3.14, "resistivity_times_mean_free_path_1e-16_ohm_m2": 15.7, "spin_polarisation_of_current_percent": -100}, "structure": {"cell": {"a": 5.63}, "sites": [["Mn", "8c", 0.25, 0.25, 0.25], ["V", "4a", 0, 0, 0], ["Si", "4b", 0.5, 0.5, 0.5]], "relaxed_in": "r²SCAN", "starting_structure": "a calculated one from the Open Quantum Materials Database"}, "ground_state": {"method": "r²SCAN", "program": "dft", "energy_above_hull_meV_per_atom": 0, "magnetic_order": "ferrimagnetic"}, "notes_on_the_results": {"notes": ["The mean plasma frequency is 0.00 eV for the majority spin and 3.18 eV for the minority spin, which add in squares. In these sums the two spins have 0.00 and 0.44 states per eV and atom. With one relaxation time, the current's spin polarisation is 100%, in favour of the minority spin."]}, "run_times": {"this_property": ["r²SCAN single point with band energies, 3 runs (4 atoms, 17×17×17 k-mesh, spin-polarised): from 15 s (bands at 72 k-points) to 19 s (bands at 320 k-points) on 4 vCPUs (AMD EPYC), summing to 50 s.", "BoltzTraP2, band interpolation and Boltzmann transport, 2 runs (4 atoms): 6 s (7 bands, 165 irreducible k-points) and 7 s (8 bands, 72 irreducible k-points) on 4 vCPUs (AMD EPYC).", "Together these used 4.2 vCPU-minutes."]}}